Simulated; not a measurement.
{"formula": "LiNbO3", "space_group": "R-3c", "property": "point defect", "of": {"defect": "Li vacancy"}, "method": {"name": "r²SCAN supercell at one k-point, searched from several starting structures in PBEsol, corrected for its size, and set against HSE06's band edges", "program": "VASP 6.6.1, with our DFT code for the band edges and the permittivity, and pydefect 0.10.1 for the correction", "known_error": "This sort of defect wasn't checked systematically, but donors' levels deeper than 0.1 eV were 0.4 eV from measured ones on average, and anion vacancies' 0.6 eV; formation energies were 0.5 eV off for Schottky and Frenkel pairs, nearly all in halides, and a like calculation of neutral oxygen vacancies was 0.8 eV off."}, "notes": ["The remaining notes are on the crystal's structure and ground state.", "The gap in r²SCAN is typically 20 to 30% too narrow, by our tests."], "caution": "Some of these results are doubtful; see the notes after them.", "structure": {"cell": {"a": 5.185, "c": 13.688}, "sites": [["Li", "6a", 0, 0, 0.25], ["Nb", "6b", 0, 0, 0], ["O", "18e", 0.3784, 0, 0.25]], "relaxed_in": "r²SCAN", "starting_structure": "a calculated one from the Materials Project"}, "values": {"stable_charges": null, "transition_levels": null, "formation_energy_with_fermi_level_at_valence_band_top_eV": null, "formation_energy_with_fermi_level_in_mid_gap_eV": null}, "ground_state": {"method": "r²SCAN", "program": "our DFT code", "energy_above_hull_meV_per_atom": 32, "magnetic_order": "none"}, "notes_on_the_results": {"notes": ["By its imaginary polar vibration the perfect crystal would distort at 0 K, and these numbers are for the undistorted form.", "Charges from +1 to −1 were calculated, in a supercell of 80 atoms whose images lie 10.4 Å apart. There, at one mean-value k-point, away from Γ, VASP relaxed four defect structures with PBEsol, and then, with r²SCAN, the best at each charge that the defect held. A relaxation stops, often at its first step in the second functional, once it is predicted to gain under 4 meV more in the first or 8 meV in the second, and that gain is counted. One that runs out of steps may have up to 50 meV left. The size correction (after Kumagai and Oba) uses a static permittivity taken as over 200. In our DFT code's perturbation theory with r²SCAN a polar vibration is imaginary, at 217i cm⁻¹, so the crystal has no static permittivity of its own, and that vibration is taken as real and very soft.", "In our DFT code's perturbation theory with r²SCAN a polar vibration at Γ is imaginary, at 217i cm⁻¹, so the crystal would distort, unless zero-point motion or heat holds it. The numbers below are for its undistorted form, and may include some of that distortion's gain. Any correction for the cell's size uses a stand-in for its permittivity. So they are printed only as calculated, and, whatever is said below, none counts as a value.", "The band edges are HSE06's, by our DFT code, 3.9 eV apart. Aligned by the mean electrostatic potential, HSE06's valence-band top lies 0.71 eV below r²SCAN's, and its conduction-band bottom 0.31 eV above r²SCAN's, whose gap is 2.92 eV with the supercell's settings. Unless it is said below, a deep level stays put while those edges move, so its depth changes by that edge's shift.", "The defect's levels aren't settled, since at a charge of +1 and −1 the whole cell rearranged. Started from the same rearrangement, the perfect supercell falls by 1.97 eV in PBEsol, so at the search's rough settings the crystal itself isn't stable.", "These further numbers aren't settled. States at a charge of +1 and −1 aren't counted, since the whole cell rearranged. If they are counted, then by r²SCAN's own states, at +1 and −1, (+1/−1) lies 0.28 eV above the valence-band top. A rearranged cell's energy may include the 1.97 eV that the perfect supercell gains too. The formation energy in mid-gap is then −1.23 eV, under the conditions of growth that favour the defect most.", "The remaining notes are on the crystal's structure and ground state.", "The crystal lies 32 meV per atom above another structure of this formula, a measured one (COD 2101175) in space group R3c."]}, "run_times": {"this_property": ["Our DFT code, r²SCAN single point (10 atoms, 108 k-points): 4 s on 4 vCPUs (AMD EPYC).", "Our DFT code, HSE06 single point with band energies (10 atoms, 108 k-points, bands at 2 k-points): 29 s on 16 vCPUs (AMD EPYC).", "Our DFT code, r²SCAN single point with band energies (10 atoms, 6×6×6 k-mesh, bands at 4 k-points): 6 s on 4 vCPUs (AMD EPYC).", "Our DFT code, r²SCAN DFPT Γ-point phonons, permittivity and Born charges with their ground state (10 atoms, 108 k-points, further k-points of its own for the field's response): 16 s on 16 vCPUs (AMD EPYC).", "pydefect, finite-size charge corrections, 6 runs: 2 to 3 s each on 4 vCPUs (AMD EPYC), summing to 15 s.", "Its runs, timed or not, include those on the perfect crystal, and any on an element, but not those behind its hull of competing phases."]}}